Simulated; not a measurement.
{"material": "amorphous Ge₂₂In₁₇Te₆₁", "nominal_atomic_percent": {"Ge": 22.0, "In": 17.0, "Te": 61.0}, "how_its_cells_were_made": "A learned potential (a NEP) cooled 6 melts of about 101 atoms (starting temperature 1200 K) at 0.7 K/ps, under 0.3 GPa, and another, PET-MAD, annealed them. VASP, in r²SCAN+rVV10 without spin, then relaxed each glass's atoms and volume at 0 K. The melts were cooled under a load, which was chosen to bring six trial glasses near their measured densities. So fast a quench leaves more disorder than a real glass has, and the composition may really crystallise or unmix.", "remarks": ["Some of these results are doubtful; see the notes after them."], "cell": "Number 1 of 5. One cell's values scatter about the glass's.", "atoms_in_the_cell": {"Ge": 23, "In": 18, "Te": 64}, "structure": {"method": "A learned potential's quench, last relaxed in r²SCAN+rVV10 by our DFT code.", "cubic_cell_side_angstrom": 15.146, "positions_angstrom": {"Ge": [[4.48, 1.99, 3.41], [7.39, 4.52, 1.92], [1.99, 0.16, 5.55], [6.09, 3.65, 9.57], [3.8, 13.25, 2.52], [0.55, 7.88, 6.93], [12.36, 2.15, 0.93], [0.65, 11.01, 9.18], [8.52, 11.61, 14.77], [8.52, 14.63, 9.08], [6.11, 5.44, 13.62], [10.72, 8.88, 13.93], [5.48, 15.01, 14.0], [12.86, 3.56, 12.06], [8.85, 7.88, 7.22], [10.93, 3.92, 1.91], [5.65, 2.86, 1.35], [10.94, 6.8, 12.27], [9.21, 12.4, 5.82], [10.29, 0.76, 6.54], [13.94, 2.14, 4.65], [7.4, 5.88, 9.73], [1.73, 9.28, 3.08]], "In": [[1.57, 8.45, 14.63], [14.54, 9.26, 13.05], [12.84, 8.93, 4.51], [12.17, 13.05, 14.4], [5.42, 13.52, 10.26], [14.39, 1.45, 12.95], [0.44, 0.42, 1.76], [8.01, 4.6, 5.96], [5.81, 0.83, 6.78], [14.11, 1.87, 8.34], [8.95, 2.76, 13.44], [4.57, 9.5, 8.38], [1.54, 4.02, 10.51], [12.13, 9.24, 8.58], [5.03, 10.75, 1.73], [9.22, 9.77, 3.31], [1.71, 14.83, 10.39], [4.06, 6.34, 1.4]], "Te": [[7.4, 7.32, 11.88], [7.37, 1.11, 0.45], [9.47, 10.11, 8.33], [13.64, 11.45, 7.82], [12.67, 7.56, 2.04], [9.48, 7.29, 4.72], [12.62, 5.15, 3.44], [5.16, 3.38, 5.57], [1.97, 8.66, 9.38], [4.12, 8.95, 4.31], [11.53, 12.52, 11.69], [14.8, 14.05, 14.46], [6.28, 6.56, 3.08], [2.06, 1.89, 12.26], [14.78, 2.98, 0.37], [4.21, 6.76, 12.17], [13.03, 8.0, 10.98], [7.26, 11.61, 3.89], [1.68, 5.77, 12.98], [3.03, 10.75, 11.69], [3.38, 13.48, 12.36], [4.32, 0.92, 9.21], [0.18, 11.66, 11.7], [6.05, 12.32, 14.37], [7.85, 14.38, 11.56], [14.45, 15.05, 6.1], [12.68, 7.18, 6.71], [5.43, 14.81, 4.1], [6.28, 3.11, 12.22], [8.34, 1.99, 7.96], [10.45, 3.34, 11.04], [10.95, 14.04, 8.27], [3.9, 5.28, 9.49], [8.97, 3.04, 3.44], [3.73, 3.94, 15.09], [2.24, 12.9, 8.3], [6.84, 13.25, 7.58], [0.28, 10.06, 5.11], [3.85, 11.06, 6.15], [11.46, 11.29, 4.08], [4.48, 8.46, 14.65], [1.61, 10.94, 1.08], [11.91, 2.85, 6.46], [6.27, 7.24, 7.56], [0.4, 4.76, 6.55], [12.79, 0.41, 2.84], [12.64, 5.47, 13.92], [9.93, 13.25, 0.94], [9.86, 5.94, 8.68], [13.96, 4.49, 9.8], [1.38, 13.41, 3.63], [9.36, 5.14, 0.13], [3.44, 0.04, 0.73], [9.51, 10.81, 12.37], [1.78, 2.64, 7.8], [1.31, 6.92, 1.98], [9.33, 14.75, 4.46], [13.97, 15.06, 10.42], [12.71, 10.2, 15.1], [2.44, 6.5, 5.59], [5.8, 10.64, 10.61], [8.6, 9.06, 0.52], [1.82, 2.29, 3.7], [11.25, 1.04, 14.03]]}}, "density": {"method": "The volume that VASP's r²SCAN+rVV10 gave after the learned potential's quench.", "known_error": "It was about 4% under the measured density in 32 chalcogenide glasses and films.", "g_per_cm3": 5.69}, "thermal_conductivity": {"method": "Calculated by the harmonic theory of Allen and Feldman, in r²SCAN+rVV10 without spin, by our plane-wave PAW DFT code. That relaxed the cell's atoms again at its volume, to 0.003 eV/Å, and found its force constants by perturbation theory, at 300 eV and Γ. They were interpolated to 4×4×4 wavevectors. The long-ranged forces of the Born charges are left out in this cell, where the filled and empty levels at that k-point, which may be a defect's, lie within 0.5 eV, and the levels there are smeared by 0.05 eV. A mode's diffusivity sums its couplings to the others by the heat flux, and we gave that sum's delta function a Gaussian's standard deviation of 0.28 meV, which is four spacings of the lower half of the modes. The modes have Bose–Einstein statistics, and the structure is frozen at every temperature. Anharmonicity, the long free paths of sound waves, any electrons' heat and a film's interfaces are left out.", "known_error": "It usually reads low, and it failed its check on changes. For about 35 chalcogenide glasses and films at room temperature, it gave a median of about 0.75 of the measured value, and 0.6 to 1.15 for eight in ten. Most bulk selenides read about 0.7, as did Ge₂Sb₂Te₅, the best-measured film, while one laboratory's films and two Te-rich glasses mostly read high. It followed the changes among bulk Ge–Ga–Se glasses, but among like tellurides it did worse than assuming none. Other temperatures are unchecked, and many such glasses soften or crystallise below 600 K.", "at_300_k_w_per_m_k": 0.15, "along_x_y_and_z_at_300_k_w_per_m_k": [0.149, 0.146, 0.154], "by_temperature_w_per_m_k": {"100 K": 0.141, "150 K": 0.146, "200 K": 0.148, "250 K": 0.149, "300 K": 0.15, "400 K": 0.15, "500 K": 0.151, "600 K": 0.151}}, "notes_on_the_results": {"remarks": ["1 of the 6 melts ended with crystallites or stacked layers, and is left out."]}, "run_times": ["r²SCAN+rVV10 relaxation, perturbation theory and Allen–Feldman sums in our DFT code (105 atoms): 2,692 s on 16 vCPUs (AMD EPYC)."]}